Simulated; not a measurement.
{"formula": "La2CoIr3Si4", "space_group": "P-4m2", "property": "Bader charges", "method": {"name": "r²SCAN, with Bader's analysis of the density", "program": "our DFT code", "known_error": "In our tests on over 100 crystals, our DFT code's and VASP's mean charges of an element differed by 0.01 e in the median, and by about 0.3 e at most, in perchlorates, where our DFT code's match a calculation with all the electrons."}, "notes": ["Sites are numbered by element in the order of the structure's list, and are given only where an element's atoms differ by 0.05 e or more.", "A Bader charge is not an oxidation state: in a salt it's usually smaller, and in an alloy it also counts how the atoms share the space.", "Our own script averages the atoms' charges, and gives any maximum of the density on a bond between two like atoms of a non-metal or metalloid to those atoms.", "Electrons between the atoms, as in an electride, count as an atom's unless the density has a maximum there.", "The values leave out spin–orbit coupling.", "The remaining notes are on the crystal's structure and ground state.", "r²SCAN puts the magnetic metals Cr, Fe and Co too low in energy beside many of their compounds, so one that has been made can seem unstable, most of all where that element is among its competing phases.", "r²SCAN can give a metal moments that are too large, or that the real one lacks, and can choose the wrong order."], "values": {"mean_charges_e": {"La": 1.6, "Co": -0.2, "Ir": -1.91, "Si": 0.68}, "charges_of_unlike_sites_e": {"Ir1": -1.78, "Ir2": -1.97, "Si1": 0.88, "Si2": 0.89, "Si3": 0.48}, "mean_basin_volumes_Å3": {"La": 19.4, "Co": 14.0, "Ir": 23.8, "Si": 12.4}}, "structure": {"cell": {"a": 4.214, "c": 9.779}, "sites": [["La", "2g", 0, 0.5, 0.2497], ["Co", "1a", 0, 0, 0], ["Ir", "1b", 0.5, 0.5, 0], ["Ir", "2g", 0, 0.5, 0.6268], ["Si", "1c", 0.5, 0.5, 0.5], ["Si", "1d", 0, 0, 0.5], ["Si", "2g", 0, 0.5, 0.8801]], "relaxed_in": "r²SCAN", "starting_structure": "a calculated one from the Alexandria database"}, "ground_state": {"method": "r²SCAN", "program": "our DFT code", "energy_above_hull_meV_per_atom": 49, "magnetic_order": "antiferromagnetic"}, "notes_on_the_results": {"notes": ["The remaining notes are on the crystal's structure and ground state.", "Another structure of this formula, one built by analogy with a form of Nd₂Fe₃CoSi₄, in space group P-4m2 too but with its atoms arranged differently, lies 49 meV per atom below the crystal."]}, "run_times": {"this_property": ["Our DFT code, r²SCAN single point with Bader charges (20 atoms, 288 k-points, spin-polarised): 85 s on 16 vCPUs (AMD EPYC)."]}}